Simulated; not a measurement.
{"formula": "Na3NiCr2S6", "space_group": "C2/m", "property": "effective masses", "method": {"name": "r²SCAN without spin–orbit coupling or phonons, as the bare bands' conductivity masses, averaged over each edge's carriers at 300 K", "program": "The DFT code and BoltzTraP2 26.3.1"}, "notes": ["A carrier's mass is the harmonic mean over directions.", "The distance to the next band is the least at one k-point, among the states within 0.1 eV of the edge.", "The moments are held in their order, which a real crystal may have lost at 300 K. Another order, even of nearly the same energy, can halve or double a heavy mass.", "The remaining notes are on the crystal's structure and ground state.", "r²SCAN's large moments can open a gap in a chalcogenide or pnictide of Fe, Co or Ni that is really a metal, as FeSe is, though a real gap may also be over twice as wide.", "r²SCAN can choose the wrong magnetic order, or give one to a crystal that really has none."], "caution": "Some of these results are doubtful; see the notes after them.", "structure": {"cell": {"a": 6.085, "b": 10.705, "c": 6.745, "beta": 107.19}, "sites": [["Na", "2a", 0, 0, 0], ["Na", "4g", 0, 0.3336, 0], ["Ni", "2d", 0, 0.5, 0.5], ["Cr", "4h", 0, 0.1694, 0.5], ["S", "4i", 0.2426, 0, 0.688], ["S", "8j", 0.2342, 0.3345, 0.7025]], "relaxed_in": "r²SCAN", "starting_structure": "a calculated one from the Alexandria database"}, "values": {"electron_mass_mₑ": 8.8, "electron_masses_by_direction_mₑ": {"at 7° from a": 5.9, "along b": 12, "at 7° from the normal to the ab plane": 12}, "electron_density_of_states_mass_mₑ": 7.7, "effective_density_of_conduction_states_at_300_K_per_cm3": 5.3e+20, "distance_to_the_next_conduction_band_of_its_spin_eV": 0.63, "hole_mass_mₑ": 2.2, "hole_masses_by_direction_mₑ": {"along a": 1.6, "along b": 1.9, "normal to the ab plane": 5.8}, "hole_density_of_states_mass_mₑ": 2.8, "effective_density_of_valence_states_at_300_K_per_cm3": 1.2e+20, "distance_to_the_next_valence_band_of_its_spin_eV": 0.22}, "ground_state": {"method": "r²SCAN", "program": "dft", "energy_above_hull_meV_per_atom": 28, "magnetic_order": "antiferromagnetic"}, "notes_on_the_results": {"notes": ["HSE06 puts a band edge in another valley, so the masses may differ from these.", "The gap of these bands, 0.29 eV, is well under HSE06's, 0.84, but HSE06 can overstate the gaps of such compounds, so either may be the nearer.", "The real crystal may be a metal, without these band edges.", "The magnetic cell is twice as large as the crystal's primitive cell. That folds the bands, so the next band can be the same one, brought from another wavevector."], "on_the_method": {"known_error": "We have no test on magnets or on bands as narrow as its electrons', whose masses depend strongly on the functional, and whose real carriers often hop as small polarons."}}, "run_times": {"this_property": ["r²SCAN single point with band energies, 5 runs (24 atoms, 256 k-points, spin-polarised): from 56 s (bands at 44 k-points) to 3.2 min (bands at 320 k-points) on 16 vCPUs (Intel Xeon), summing to 9.3 min.", "BoltzTraP2, band interpolation and Boltzmann transport (24 atoms, 8 bands, 391 irreducible k-points): 4 s on 4 vCPUs (AMD EPYC).", "Together these used 2.5 vCPU-hours."]}}